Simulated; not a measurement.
{"formula": "TbH2Br", "space_group": "R-3m", "property": "Seebeck coefficient against doping and temperature", "of": {"carriers": "holes"}, "method": {"name": "Boltzmann equation at a constant relaxation time, on HSE06's bands without spin–orbit coupling, as our own script fitted them to its levels and r²SCAN's", "program": "Our DFT code and BoltzTraP2 26.3.1", "known_error": "In our only tests with gaps over 1 eV in r²SCAN, on three oxides and TiCoSb, whose gaps reach 2.2 eV, it fell short of all 14 measured coefficients, typically by a third. Those tests were with spin–orbit coupling. Our checks add no k-points between the lines that a note describes, so a value can occasionally be off by several times what they show, above all where many bands cross near an edge, as in a supercell."}, "notes": ["Each mass is that of one parabolic band with as many holes and the same conductivity or Seebeck coefficient.", "While one sign of carrier conducts, the coefficient depends on how the relaxation time changes with energy, and not on its length. The second set of values has scattering in proportion to the density of states, which in doped crystals missed measurements by more, nearly always falling short, and sometimes had the wrong sign.", "The highest power factor is sought among the dopings of 10¹⁷ to 10²¹ per cm³ that give the coefficient the carriers' own sign, and leave the Fermi level within 0.5 eV of the gap.", "Doping only moves the Fermi level in the static crystal's bands, which is crude at 10²¹ per cm³. Phonon drag and polarons are left out, and whether the crystal can be so doped or so heated isn't calculated.", "The remaining notes are on the crystal's structure and ground state.", "Tb is calculated as trivalent, with its 4f electrons held in the core, so their moment and levels are left out. Its PAW file is pslibrary's, regenerated with an added f projector that was set by agreement with VASP.", "The gap in r²SCAN+rVV10 is typically 20 to 30% too narrow, by our tests."], "caution": "Some of these results are doubtful; see the notes after them.", "values": {"net_doping_per_cm3": [1e+18, 1e+19, 1e+20, 1e+21], "seebeck_coefficient_microvolt_per_K": {"300 K": [419, 222, 52, null], "600 K": [481, 283, 95, null], "900 K": [517, 319, 126, null]}, "seebeck_coefficient_with_scattering_by_density_of_states_microvolt_per_K": {"300 K": [406, 213, 46, null], "600 K": [472, 274, 85, null], "900 K": [506, 308, 114, null]}, "seebeck_coefficient_by_axis_microvolt_per_K": {"a": {"300 K": [419, 222, 52, null], "600 K": [481, 283, 95, null], "900 K": [517, 319, 126, null]}, "c": {"300 K": [null, null, null, null], "600 K": [null, null, null, null], "900 K": [null, null, null, null]}}, "conductivity_over_relaxation_time_1e18_per_ohm_m_s": {"300 K": [0.1, 1.0, 9.6, null], "600 K": [0.1, 0.99, 9.3, null], "900 K": [0.095, 0.95, 8.9, null]}, "conductivity_over_relaxation_time_by_axis_1e18_per_ohm_m_s": {"a": {"300 K": [0.16, 1.6, 14, null], "600 K": [0.15, 1.5, 14, null], "900 K": [0.14, 1.4, 13, null]}, "c": {"300 K": [null, null, null, null], "600 K": [null, null, null, null], "900 K": [null, null, null, null]}}, "fermi_level_below_the_valence_band_top_eV": {"300 K": [-0.07, 0.0, 0.14, null], "600 K": [-0.18, -0.05, 0.14, null], "900 K": [-0.31, -0.12, 0.12, null]}, "conductivity_mass_in_electron_masses": {"300 K": [0.27, 0.27, 0.29, null], "600 K": [0.28, 0.28, 0.3, null], "900 K": [0.3, 0.3, 0.32, null]}, "seebeck_mass_in_electron_masses": {"300 K": [0.56, 0.54, 0.37, null], "600 K": [0.45, 0.45, 0.36, null], "900 K": [0.4, 0.4, 0.34, null]}, "highest_power_factor_over_relaxation_time_1e10_W_per_m_K2_s": {"300 K": 5.6, "600 K": 11, "900 K": 15}, "doping_at_that_power_factor_per_cm3": {"300 K": 2e+19, "600 K": 4e+19, "900 K": 6e+19}, "seebeck_coefficient_at_that_power_factor_microvolt_per_K": {"300 K": 168, "600 K": 170, "900 K": 172}, "gap_of_these_bands_eV": 2.39}, "structure": {"cell": {"a": 3.755, "c": 30.834}, "sites": [["Tb", "6c", 0, 0, 0.1146], ["H", "6c", 0, 0, 0.1867], ["H", "6c", 0, 0, 0.4544], ["Br", "6c", 0, 0, 0.2816]], "relaxed_in": "r²SCAN+rVV10", "starting_structure": "a calculated one from the Materials Project"}, "ground_state": {"method": "r²SCAN+rVV10", "program": "our DFT code", "energy_above_hull_meV_per_atom": 0, "magnetic_order_without_4f_moments": "none"}, "notes_on_the_results": {"notes": ["The bands are r²SCAN's, corrected by a fit to HSE06's own levels at 56 k-points. Near the edges the fit misses a point that is left out of it by about 1 meV, on average.", "The bands have a gap of 2.39 eV, against a gap of 2.02 eV in r²SCAN. The 4f electrons of Tb are held in the core. That leaves out their moments, which would scatter the carriers, and their levels, which may lie in the gap and trap them.", "Within 0.3 eV of their top, the valence bands have maxima at Γ (one valley).", "These bands leave out spin–orbit coupling, which our DFT code can't give with the PAW files that we made to hold 4f in the core. It would change the coefficient wherever it splits or moves a band's edge. In VASP's r²SCAN, the bands have a gap of 2.02 eV with it, and a gap of 2.03 eV without.", "The sums count the calculated bands' states within 1.2 eV of the band edges, with BoltzTraP2's limit on the Fermi function's argument (fd._FD_XMAX) set to 60. For the second set, our script finds the mean squared velocity at each energy in bins of 0.005 meV, on up to eight randomly shifted k-meshes.", "BoltzTraP2 interpolated the bands from 711 k-points that symmetry leaves distinct, and misses further points near the edges by about 2 meV. The crystal's lattice planes lie up to 10.3 Å apart, so each k-point near a band edge was put on a line of 12 across the zone, at right angles to those planes. As a check, the sums were repeated with lines of half as many, and with a Fourier series that is smoother from one line to the next, each time with other random shifts. That changes the given tables of Seebeck coefficients and conductivities by 1% or less, with a coefficient's size taken as at least 86 μV/K and at most 500. The values along an axis are null wherever it conducts under 2% as well as the best, since the fit's errors of a few meV can exceed the bands' own dispersion along it.", "A Seebeck coefficient is also null where the Fermi level would lie over 0.5 eV beyond the gap, which wasn't calculated.", "The values without an axis are for grains of all orientations side by side. It can conduct under 5% as well along c as it does at best, so the coefficient there is of little use."]}, "run_times": {"this_property": ["Our DFT code, r²SCAN single point, 2 runs (8 atoms): 5 s (100 k-points) and 8 s (432 k-points) on 4 vCPUs (Intel Xeon).", "Our DFT code, r²SCAN single point with band energies, 7 runs (8 atoms, 100 k-points): from 5 s (bands at 8 k-points) to 19 s (bands at 119 k-points) on 4 vCPUs (Intel Xeon), summing to 77 s.", "Gaussian-process model of a hybrid's correction to the bands, 3 runs: 1 to 2 s each on 4 vCPUs (Intel Xeon), summing to 5 s.", "Our DFT code, HSE06 single point with band energies, 2 runs (8 atoms, 49 k-points, light settings): 58 s (bands at 20 k-points) and 75 s (bands at 28 k-points) on 16 vCPUs (Intel Xeon).", "Our DFT code, r²SCAN single point with band energies, 2 runs (8 atoms, 100 k-points): 5 s (bands at 197 k-points) and 5 s (bands at 196 k-points) on 16 vCPUs (Intel Xeon).", "BoltzTraP2, band interpolation and Boltzmann transport, 3 runs (8 atoms, 5 bands): from 15 s (497 irreducible k-points) to 22 s (711 irreducible k-points) on 4 vCPUs (AMD EPYC), summing to 55 s.", "BoltzTraP2, band interpolation and search for valleys (8 atoms, 5 bands, 324 irreducible k-points): 5 s on 4 vCPUs (AMD EPYC).", "Together these used 48 vCPU-minutes."]}}